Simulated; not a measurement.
{"reaction": "Sc(OiPr)3 → Sc(OiPr)2 + OiPr", "what": "Loss of OiPr from triisopropoxoscandium as a radical, in the gas", "ligands": {"OiPr": "isopropoxo"}, "about": "Each species is calculated as one uncharged molecule in vacuum, in its lowest form found, whatever its form in a real solid, liquid or vapour. Molecules are chosen to fill series, and some have never been made.", "series": ["Loss of OiPr from M(OiPr)3 as a radical, in the gas", "Loss of X from ScX3 as a radical, in the gas", "Loss of OiPr from Sc(OiPr)Z2 as a radical, in the gas"], "method": {"program": "The DFT code, in Gaussian basis sets, with all electrons and scalar relativity (X2C).", "structures": "Shapes, conformers and spins were searched with the learned potential OrbMol-v2. The lowest few of each spin were then relaxed in PBE0-D3(BJ), which also gave the harmonic vibrations. That used x2c-TZVPPall on C and H, and the energies' basis on other atoms.", "energies": "Single points on those structures, each with a search for lower electronic states, in x2c-TZVPPall (quadruple zeta from K on) with added diffuse functions, and with no counterpoise correction. Open shells are unrestricted, and so is a singlet where that lowers it. Each species has the spin that is lowest in ωB97M-V, which is the main method. ωB97M(2) is a double hybrid. Its second-order term can fail badly for a partly filled d shell, above all in the first row.", "CCSD(T)": "On restricted Hartree–Fock orbitals, in x2c-TZVPPall, plus MP2's change on going to x2c-QZVPPall with added diffuse functions. Hf to Hg instead have cc-pwCVTZ-PP and cc-pwCVQZ-PP, with core potentials. The valence is correlated, with any shells just under it, and the rest is frozen. It isn't extrapolated to a complete basis.", "thermal_terms": "An ideal gas at 1 bar, of rigid rotors with PBE0-D3(BJ)'s unscaled harmonic vibrations. The entropy of modes under about 100 cm⁻¹ is damped by Grimme's formula. Only one conformer counts, so entropies and free energies of floppy molecules are rough. All the methods share these terms, and the spin–orbit shift.", "charges_and_bond_orders": "Intrinsic charges and spin populations come from the DFT code's own form of intrinsic atomic orbitals, and bond orders are Wiberg–Mayer indices in similar orbitals.", "spin_orbit_coupling": "Only degenerate radicals' first-order lowering is counted, from their PBE0 orbitals, or for a free atom from the DFT code's built-in PBE atom."}, "check_against_measurements": "This reaction counts as unchecked, as the check had too few cases like it. On 30 measured transition metals' bond enthalpies (nearly all to F, Cl or methyl, and none of them to Zr or Hf), ωB97M-V is off by a mean of 18 kJ/mol (4.8%), and passes the marks that were set beforehand.", "check_of_the_search": "Of 139 random reactions that were searched again, with 2.5 times the effort and other random starts, 0 of 263 species and 2 of 32 saddles came out over 4 kJ/mol lower. The largest fall in a barrier was 41 kJ/mol (13%). The reaction enthalpies moved by a mean of 0.1 kJ/mol (0.04%). That leaves out 1 whose repeat hadn't ended.", "products_less_reactants": {"enthalpy_at_298_K_kJ_per_mol": {"ωB97M-V": 476.7, "PBE0-D3(BJ)": 457.6, "r²SCAN-D4": 456.9, "ωB97M(2)": 475.7, "CCSD(T)": 494.7}, "agreement": "The 5 values agree on its sign. They span 38 kJ/mol, or 8% of ωB97M-V's.", "its_parts_kJ_per_mol": {"ωB97M-V electronic energy": 485.8, "spin–orbit shift": 0.0, "PBE0-D3(BJ) zero-point energy": -7.8, "heating to 298 K": -1.3}, "PBE0-D3(BJ)_entropy_at_298_K_J_per_mol_K": 163, "ωB97M-V_Gibbs_energy_at_1_bar_kJ_per_mol": {"298 K": 428, "500 K": 392, "700 K": 356}, "D3(BJ)_dispersion's_part_of_PBE0's_value_kJ_per_mol": 7.0}, "the_broken_bond_in_PBE0-D3(BJ)": {"ligand": "OiPr", "distances_Å": {"Sc–O": 1.874}, "bond_order": 0.89, "relaxed_force_constant_N_per_m": 338, "ligand's_intrinsic_charge_e": -0.47, "ligand's_Bader_charge_e": -0.7, "electronic_energy_to_part_the_unrelaxed_fragments_kJ_per_mol": 477, "their_relaxation_afterwards_kJ_per_mol": {"the rest": -6, "the ligand": -5}}, "ceilings_on_the_rate": {"method": "A rough ceiling, as no path was searched: the equilibrium constant, times the rate at which the two products would rejoin if every collision of hard spheres 5 Å across did so, and at most kT/h. A barrier to rejoining, a change of spin or the need to line up makes the real rate lower, perhaps by powers of ten. It's the forward rate alone, in the high-pressure limit, so a small molecule at a reactor's pressure can be far slower, and a surface far faster. The rates aren't checked against measurements, and an error of 10 kJ/mol changes one 8-fold at 300 °C. The methods share their entropies, whose error can be tenfold too, and isn't in the spread.", "200 °C": {"log10_of_the_rate_per_s": {"ωB97M-V": -34.0, "PBE0-D3(BJ)": -31.9, "r²SCAN-D4": -31.9, "ωB97M(2)": -33.9, "CCSD(T)": -36.0}, "spread_across_methods_in_powers_of_ten": 4.2, "in_ωB97M-V": {"set_by": "the products' parting", "ΔH_kJ_per_mol": 475, "log10_of_the_prefactor_of_exp(−ΔH/RT)_per_s": 18.4}}, "300 °C": {"log10_of_the_rate_per_s": {"ωB97M-V": -24.8, "PBE0-D3(BJ)": -23.0, "r²SCAN-D4": -23.0, "ωB97M(2)": -24.7, "CCSD(T)": -26.4}, "spread_across_methods_in_powers_of_ten": 3.4, "in_ωB97M-V": {"set_by": "the products' parting", "ΔH_kJ_per_mol": 474, "log10_of_the_prefactor_of_exp(−ΔH/RT)_per_s": 18.4}}, "400 °C": {"log10_of_the_rate_per_s": {"ωB97M-V": -18.3, "PBE0-D3(BJ)": -16.8, "r²SCAN-D4": -16.7, "ωB97M(2)": -18.2, "CCSD(T)": -19.7}, "spread_across_methods_in_powers_of_ten": 2.9, "in_ωB97M-V": {"set_by": "the products' parting", "ΔH_kJ_per_mol": 472, "log10_of_the_prefactor_of_exp(−ΔH/RT)_per_s": 18.4}}}, "species": [{"species": "Sc(OiPr)3", "name": "triisopropoxoscandium", "formula": "C9H21O3Sc", "spin": "singlet", "starts_relaxed": {"by the learned potential": 48, "by DFT, until clearly higher": 2}, "in_PBE0-D3(BJ)": {"bonds_to_the_centre": [{"ligand": "OiPr", "count": 3, "distances_Å": {"Sc–O": 1.87}, "bond_order": 0.9, "relaxed_force_constant_N_per_m": 340, "ligand's_intrinsic_charge_e": -0.47}], "angles_degrees": {"O–Sc–O": [119, 120, 121]}, "centre's_charge_e": {"intrinsic": 1.41, "Bader": 2.1}, "dipole_moment_D": 0.18, "highest_filled_level_eV": -7.13, "orbital_gap_eV": 5.83, "zero_point_energy_kJ_per_mol": 769.5, "entropy_at_298_K_J_per_mol_K": 619, "strongest_harmonic_infrared_bands_[cm⁻¹,km/mol]": [[595, 296], [1050, 462], [1209, 1289], [2978, 171], [3126, 231]], "atoms_Å": "Sc 0.000 0.000 0.000; C -3.253 1.506 1.886; C -3.020 0.167 1.208; C -3.168 -0.991 2.180; O -1.758 0.144 0.621; H -2.532 1.646 2.696; H -3.131 2.320 1.171; H -4.258 1.563 2.309; H -3.771 0.050 0.414; H -2.995 -1.940 1.671; H -4.168 -1.011 2.620; H -2.437 -0.898 2.987; C 1.083 -2.852 2.544; C 1.785 -2.411 1.271; C 1.912 -3.551 0.276; O 1.103 -1.346 0.689; H 1.625 -3.663 3.033; H 0.073 -3.199 2.313; H 1.004 -2.019 3.244; H 2.798 -2.071 1.533; H 0.920 -3.924 0.006; H 2.486 -4.379 0.697; H 2.411 -3.210 -0.632; C 1.025 1.473 -3.623; C 1.015 2.129 -2.253; C 0.081 3.326 -2.212; O 0.652 1.200 -1.283; H 1.698 0.613 -3.628; H 0.020 1.127 -3.879; H 1.354 2.174 -4.393; H 2.035 2.478 -2.034; H 0.378 4.083 -2.942; H -0.941 3.011 -2.435; H 0.089 3.783 -1.221"}}, {"species": "Sc(OiPr)2", "name": "diisopropoxoscandium", "formula": "C6H14O2Sc", "spin": "doublet", "⟨S²⟩_in_ωB97M-V": 0.75, "starts_relaxed": {"by the learned potential": 32, "by DFT, until clearly higher": 3}, "in_PBE0-D3(BJ)": {"bonds_to_the_centre": [{"ligand": "OiPr", "count": 2, "distances_Å": {"Sc–O": 1.842}, "bond_order": 1.01, "relaxed_force_constant_N_per_m": 354, "ligand's_intrinsic_charge_e": -0.41}], "angles_degrees": {"O–Sc–O": [123]}, "centre's_charge_e": {"intrinsic": 0.83, "Bader": 1.39}, "centre's_intrinsic_spin_population": 1.01, "dipole_moment_D": 0.65, "highest_filled_level_eV": -4.14, "orbital_gap_eV": 2.67, "zero_point_energy_kJ_per_mol": 513.8, "entropy_at_298_K_J_per_mol_K": 481, "strongest_harmonic_infrared_bands_[cm⁻¹,km/mol]": [[1044, 139], [1180, 127], [1199, 295], [1228, 373], [3123, 128]], "atoms_Å": "Sc 0.000 0.000 0.000; C -0.017 -3.636 1.339; C -0.117 -2.363 2.159; C 1.095 -2.168 3.051; O -0.273 -1.260 1.315; H 0.872 -3.603 0.703; H 0.055 -4.513 1.986; H -0.893 -3.749 0.700; H -1.011 -2.427 2.795; H 1.006 -1.242 3.620; H 2.002 -2.113 2.443; H 1.201 -2.998 3.753; C 3.760 0.583 -1.314; C 2.672 -0.392 -1.723; C 3.033 -1.824 -1.371; O 1.464 -0.036 -1.118; H 4.700 0.354 -1.821; H 3.471 1.604 -1.564; H 3.928 0.527 -0.235; H 2.535 -0.324 -2.811; H 2.233 -2.504 -1.668; H 3.952 -2.131 -1.874; H 3.182 -1.919 -0.292"}}, {"species": "OiPr", "name": "isopropoxyl radical", "formula": "C3H7O", "smiles": "CC(C)[O]", "spin": "doublet", "⟨S²⟩_in_ωB97M-V": 0.754}], "run_times": ["search over shapes, conformers and spins, with the learned potential OrbMol-v2, 3 runs (11 to 34 atoms): 14 to 269 s each on 4 vCPUs (AMD EPYC).", "PBE0-D3(BJ) relaxations and vibrations, in the DFT code (34 atoms): 480 s on 16 vCPUs (AMD EPYC).", "single points in four functionals, with PBE0's charges and bond orders, in the DFT code (34 atoms): 255 s on 16 vCPUs (Intel Xeon).", "PBE0-D3(BJ) relaxations and vibrations, in the DFT code (23 atoms): 1,144 s on 8 vCPUs (AMD EPYC).", "single points in four functionals, with PBE0's charges and bond orders, in the DFT code (23 atoms): 585 s on 8 vCPUs (AMD EPYC).", "PBE0-D3(BJ) relaxations and vibrations, in the DFT code (11 atoms): 35 s on 4 vCPUs (AMD EPYC).", "single points in four functionals, with PBE0's charges and bond orders, in the DFT code (11 atoms): 49 s on 4 vCPUs (AMD EPYC).", "CCSD(T) in a triple-zeta basis, and MP2 in a quadruple-zeta one, in the DFT code (34 atoms): 61 s on one H100.", "CCSD(T) in a triple-zeta basis, and MP2 in a quadruple-zeta one, in the DFT code (23 atoms): 64 s on one H200.", "CCSD(T) in a triple-zeta basis, and MP2 in a quadruple-zeta one, in the DFT code (11 atoms): 95 s on 8 vCPUs (AMD EPYC).", "PBE0-D3(BJ) single points of the two unrelaxed fragments, in the DFT code (23 atoms): 30 s on 8 vCPUs (AMD EPYC)."]}